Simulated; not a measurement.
{"formula": "BaCaZn3", "space_group": "Cmcm", "property": "Bader charges", "method": {"name": "r²SCAN, with Bader's analysis of the density", "program": "our DFT code", "known_error": "In our tests on over 100 crystals, our DFT code's and VASP's mean charges of an element differed by 0.01 e in the median, and by about 0.3 e at most, in perchlorates, where our DFT code's match a calculation with all the electrons."}, "notes": ["Sites are numbered by element in the order of the structure's list, and are given only where an element's atoms differ by 0.05 e or more.", "A Bader charge is not an oxidation state: in a salt it's usually smaller, and in an alloy it also counts how the atoms share the space.", "Our own script averages the atoms' charges, and gives any maximum of the density on a bond between two like atoms of a non-metal or metalloid to those atoms.", "Electrons between the atoms, as in an electride, count as an atom's unless the density has a maximum there."], "values": {"mean_charges_e": {"Ba": 1.16, "Ca": 1.31, "Zn": -0.82}, "charges_of_unlike_sites_e": {"Zn1": -0.72, "Zn2": -0.57, "Zn3": -1.18}, "mean_basin_volumes_Å3": {"Ba": 29.0, "Ca": 17.8, "Zn": 30.4}}, "structure": {"cell": {"a": 4.443, "b": 27.736, "c": 4.474}, "sites": [["Ba", "4c", 0, 0.0748, 0.25], ["Ca", "4c", 0, 0.7924, 0.25], ["Zn", "4c", 0, 0.3735, 0.25], ["Zn", "4c", 0, 0.4756, 0.25], ["Zn", "4c", 0, 0.6744, 0.25]], "relaxed_in": "r²SCAN", "starting_structure": "a calculated one from the Alexandria database"}, "ground_state": {"method": "r²SCAN", "program": "our DFT code", "energy_above_hull_meV_per_atom": 64, "magnetic_order": "none"}, "run_times": {"this_property": ["Our DFT code, r²SCAN single point with Bader charges (10 atoms, 432 k-points): 13 s on 16 vCPUs (AMD EPYC)."]}}